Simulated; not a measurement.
{"formula": "Bi3InTe6", "space_group": "R3m", "property": "dielectric response", "method": {"name": "r²SCAN perturbation theory for the field, and r²SCAN+rVV10 finite displacements for the vibrations, at 0 K", "program": "dft", "known_error": "In our tests of r²SCAN on salts of Pb or Bi, without spin–orbit coupling, the static permittivity was typically 17% from the measured one and up to 68% (12 crystals), and the electronic permittivity was typically 26% too low where it was over 10 (6 crystals)."}, "notes": ["r²SCAN can greatly overstate the polar distortion of a salt of Pb or Bi, and the frequencies and the static permittivity may then be well off.", "The indices and the reflectance, at normal incidence, hold well below the gap and above the vibrations, and the polarisability is by Clausius and Mossotti's relation. A single permittivity is a mean over directions, and the single index and the reflectance follow from the mean electronic permittivity. The principal indices are listed lowest first, and the birefringence is their spread.", "Tensors have x along a and y in the plane of a and b, and a Born tensor is that of the atom at its site's listed position, with a row for each direction of the field. An element's sites are numbered in the structure's order.", "The listed frequencies are harmonic, at Γ and transverse, with each degenerate set given once. Stability away from Γ wasn't calculated.", "The static permittivity is for a cell that keeps its shape, so it leaves out any part from a piezoelectric strain.", "The remaining notes are on the crystal's structure and ground state.", "Without spin–orbit coupling, the gap in r²SCAN+rVV10 of a compound of Pb, Bi or Po can be far wider than the real one, as it is in PbTe and Bi₂Te₃.", "With spin–orbit coupling a gap in r²SCAN+rVV10 is usually too narrow, so it needn't be nearer the real one than the gap without."], "caution": "Some of these results are doubtful; see the notes after them.", "structure": {"cell": {"a": 4.355, "c": 62.169}, "sites": [["Bi", "3a", 0, 0, 0], ["Bi", "3a", 0, 0, 0.1032], ["Bi", "3a", 0, 0, 0.5028], ["In", "3a", 0, 0, 0.6027], ["Te", "3a", 0, 0, 0.1972], ["Te", "3a", 0, 0, 0.3001], ["Te", "3a", 0, 0, 0.4086], ["Te", "3a", 0, 0, 0.6944], ["Te", "3a", 0, 0, 0.8028], ["Te", "3a", 0, 0, 0.9127]], "relaxed_in": "r²SCAN+rVV10", "starting_structure": "a calculated one, made by putting other elements into a structure from the Materials Project or the Crystallography Open Database and relaxing it with the learned potential PET-OMat"}, "values": {"static_permittivity": 75.8, "electronic_permittivity": 22.3, "ionic_permittivity": 53.5, "refractive_index": 4.73, "principal_refractive_indices": [4.281, 4.935, 4.935], "birefringence": 0.654, "reflectance_below_the_gap": 0.424, "electronic_polarisability_Å3_per_formula_unit": 71.2, "static_permittivity_tensor": [[102, 0, 0], [0, 102, 0], [0, 0, 23.6]], "electronic_permittivity_tensor": [[24.4, 0, 0], [0, 24.4, 0], [0, 0, 18.3]], "born_charges_e": [{"site": "Bi1", "mean": 5.03, "tensor": [[6.39, 0, 0], [0, 6.39, 0], [0, 0, 2.3]]}, {"site": "Bi2", "mean": 5.89, "tensor": [[7.27, 0, 0], [0, 7.27, 0], [0, 0, 3.14]]}, {"site": "Bi3", "mean": 5.74, "tensor": [[7.09, 0, 0], [0, 7.09, 0], [0, 0, 3.03]]}, {"site": "In", "mean": 4.98, "tensor": [[5.51, 0, 0], [0, 5.51, 0], [0, 0, 3.91]]}, {"site": "Te1", "mean": -3.08, "tensor": [[-4.21, 0, 0], [0, -4.21, 0], [0, 0, -0.82]]}, {"site": "Te2", "mean": -4.86, "tensor": [[-5.43, 0, 0], [0, -5.43, 0], [0, 0, -3.71]]}, {"site": "Te3", "mean": -3.38, "tensor": [[-4.42, 0, 0], [0, -4.42, 0], [0, 0, -1.32]]}, {"site": "Te4", "mean": -2.72, "tensor": [[-3.78, 0, 0], [0, -3.78, 0], [0, 0, -0.61]]}, {"site": "Te5", "mean": -5.15, "tensor": [[-5.61, 0, 0], [0, -5.61, 0], [0, 0, -4.21]]}, {"site": "Te6", "mean": -2.44, "tensor": [[-2.81, 0, 0], [0, -2.81, 0], [0, 0, -1.7]]}], "infrared_active_frequencies_cm-1": [16, 24, 27, 38, 55, 57, 64, 74, 103, 106, 109, 111, 119, 126, 139, 145, 149, 153], "permittivity_that_each_adds": [0.36, 0.0, 12.9, 0.06, 21.9, 0.0, 0.02, 14.2, 1.11, 0.07, 0.15, 1.06, 0.0, 0.95, 0.57, 0.02, 0.0, 0.07], "other_optical_frequencies_cm-1": [], "highest_polar_longitudinal_frequency_cm-1": 155}, "ground_state": {"method": "r²SCAN+rVV10", "program": "dft", "energy_above_hull_meV_per_atom": 11, "magnetic_order": "none"}, "notes_on_the_results": {"notes": ["The least direct gap is only 0.80 eV in r²SCAN, whose gaps are usually too narrow, and spin–orbit coupling is left out, so the electronic permittivity and the figures that follow from it may be far off.", "Of the 53.5 that the ions add to the mean permittivity, 21.9 comes from the vibration at 55 cm⁻¹ (kinetic energy 58% Te and 42% Bi), 14.2 from that at 74 cm⁻¹ (64% Te and 36% Bi) and 12.9 from that at 27 cm⁻¹ (58% Te, 31% In and 11% Bi). The lowest vibration that adds 0.1 or more is at 16 cm⁻¹ (48% Bi and 42% Te), and adds 0.36. The polar vibrations' mean frequency, weighted by what each adds and taken over inverse squares, is 43 cm⁻¹.", "The lowest optical vibration's kinetic energy is 48% Bi and 42% Te, and the highest one's 51% In and 40% Te.", "The lowest frequency is too near zero to tell whether the crystal would distort, since for such a vibration a real one under 20 cm⁻¹ can't be told from an imaginary one.", "Spin–orbit coupling closes the gap in r²SCAN+rVV10, so these values, which leave it out, may be far off."]}, "run_times": {"this_property": ["r²SCAN+rVV10 finite-difference Γ-point phonons with their ground state, 2 runs (10 atoms): 2.5 min (169 k-points) and 5.3 min (484 k-points) on 16 vCPUs (AMD EPYC).", "r²SCAN DFPT permittivity and Born charges with their ground state (10 atoms, 169 k-points, 484-point k-mesh for the density and further k-points of its own for the field's response): 4.2 min on 16 vCPUs (AMD EPYC).", "Together these used 3.2 vCPU-hours."]}}